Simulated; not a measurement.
{"formula": "Ag2CrO4", "space_group": "I-42m", "property": "band gap", "method": {"name": "HSE06, without phonons or spin–orbit coupling, but for the values that name the coupling", "program": "dft", "known_error": "We have no test on chromates, and in our tests on 35 oxides of other early transition metals with wide gaps, HSE06 lay 1.0 eV above the measured edge of absorption on average."}, "notes": ["The chromate ion also absorbs light below this gap, by an excitation within the ion, so the gap is no edge of absorption.", "Coordinates of k are in the reciprocal axes of the conventional cell."], "structure": {"cell": {"a": 5.496, "c": 7.939}, "sites": [["Ag", "4d", 0, 0.5, 0.25], ["Cr", "2a", 0, 0, 0], ["O", "8i", 0.1751, 0.1751, 0.119]], "relaxed_in": "r²SCAN", "starting_structure": "a calculated one from the Alexandria database"}, "values": {"band_gap_eV": 2.14, "gap_type": "direct", "valence_top_at": "zone-boundary point k = (0, 0, 1)", "conduction_bottom_at": "zone-boundary point k = (0, 0, 1)", "least_direct_gap_eV": 2.14, "band_gap_with_spin_orbit_eV": 2.11}, "measured": ["Measured on Ag2CrO4 (Pnma): band gap 1.75 eV.", "Measured on Ag2CrO4 (orthorhombic, Pnma): band gap 1.74 eV (powder, UV-vis diffuse reflectance).", "Measured on Ag2CrO4 (Pnma): band gap 1.8 eV (295 K, optical absorption edge)."], "ground_state": {"method": "r²SCAN", "program": "dft", "energy_above_hull_meV_per_atom": 52, "band_gap_eV": 1.18, "magnetic_order": "none"}, "notes_on_the_results": {"notes": ["The gap with spin–orbit coupling is HSE06's, less the 0.03 eV that the coupling takes from the gap in r²SCAN on this structure.", "The remaining notes are on the crystal's structure and ground state.", "The crystal lies 52 meV per atom above another structure of this formula, one built by analogy with a form of Ag₂MoO₄, in space group Fd-3m.", "Another structure of this formula, a measured one (COD 1509782) in space group Pnma, lies 50 meV per atom below the crystal."]}, "run_times": {"this_property": ["HSE06 single point with band energies (7 atoms, 5×5×5 k-mesh, bands at 4 k-points): 19 s on 16 vCPUs (AMD EPYC).", "r²SCAN+SOC single point with band energies (7 atoms, 75 k-points, with a search for the band edges over many further k-points): 16 s on 16 vCPUs (AMD EPYC).", "Together these used 9.3 vCPU-minutes.", "Of these, the runs added for a study of the band edges with spin–orbit coupling (methods run: r²SCAN+SOC) used 4.3 vCPU-minutes.", "A calculation may also rest on runs that weren't added for it."]}}